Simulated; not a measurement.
{"series": "Core levels after adsorption of trimethylsilyl compounds, Me3SiX, on bare W(110)", "what_changes": "the group X", "about": "These values are gathered from the members' own records, and the series may have further members that aren't given here. A pair of members is compared in the methods that have both. The methods disagree on it if two put it in opposite orders, each by more than any stated margin, and it's otherwise too close to tell if one is within that margin. Signs are counted likewise. A percentage is null where the mean size is within the margin. Agreement between methods doesn't show that they're right.", "quantities": [{"quantity": "Si 2p3/2 binding energy from the Fermi level, in eV", "methods_and_checks": ["Plane-wave PAW DFT in VASP 6.6.1, as the difference of total energies with and without a core hole, corrected on a surface for the hole's periodic images. Each functional takes the same structure, which r²SCAN+rVV10 in our DFT code relaxed, mostly from a learned potential's proposal. Each element's binding energies are tied to one measured line, so the functionals' agreement on their size shows little, and it's their changes between members that test them. The runs have a frozen core, and on our test molecules r²SCAN's 2p shifts of Al, Si, P and S were on average 6 to 7% larger than all-electron PySCF's, by up to 0.6 eV, and some metals' were off by as large a share or more. A small shift whose initial- and final-state parts nearly cancel can be off by a larger one. A member with unlike atoms of an element gives the sort that its note names. Unless the quantity names an element, that atom can be of another element from one member to the next, as the one that binds comes first. Outside metals each face has its own zero, its vacuum level, so a change of binding energy between faces includes that of their potentials, and spectra wouldn't show it as it stands. Members can differ in their site and coverage, and their own records have the known errors."], "members": [{"member": "SiMe3Cl", "note": "2p3/2 of Si in SiMe3Cl, bonded to 3 C and Cl; its own record has a doubt; its sort is unchecked against measurements", "r²SCAN": 101.42, "RPBE": 101.34, "PBEsol": 101.29}, {"member": "SiMe3(OMe)", "note": "2p3/2 of Si in SiMe3(OMe), bonded to O and 3 C; its own record has a doubt; its sort is unchecked against measurements. With a hole in every cell the work function is under 2 eV, so the species probably draws too many electrons.", "r²SCAN": 101.64, "RPBE": 101.61, "PBEsol": 101.54}, {"member": "SiMe3(NMe2)", "note": "2p3/2 of Si in SiMe3(NMe2), bonded to N and 3 C; its sort is unchecked against measurements", "r²SCAN": 101.31, "RPBE": 101.28, "PBEsol": 101.22}, {"member": "SiMe3(NEt2)", "note": "2p3/2 of Si in SiMe3(NEt2), bonded to N and 3 C; its own record has a doubt; its sort is unchecked against measurements. With a hole in every cell the work function is under 2 eV, so the species probably draws too many electrons.", "r²SCAN": 101.27, "RPBE": 101.24, "PBEsol": 101.18}, {"member": "SiMe3(NC4H8)", "note": "2p3/2 of Si in SiMe3(NC4H8), bonded to N and 3 C; its own record has a doubt; its sort is unchecked against measurements. With a hole in every cell the work function is under 2 eV, so the species probably draws too many electrons.", "r²SCAN": 101.26, "RPBE": 101.24, "PBEsol": 101.17}, {"member": "SiMe3(NHSiMe3)", "note": "2p3/2 of Si in SiMe3(NHSiMe3), bonded to N and 3 C; its sort is unchecked against measurements", "r²SCAN": 101.18, "RPBE": 101.14, "PBEsol": 101.09}], "agreement": {"margin": 0.1, "all methods": {"on_each_member's_sign": {"agree": 6, "disagree": 0}, "on_each_pair's_order": {"agree": 7, "disagree": 0, "too_close_to_tell": 8}}, "RPBE against r²SCAN": {"on_each_member's_sign": {"agree": 6, "disagree": 0}, "on_each_pair's_order": {"agree": 7, "disagree": 0, "too_close_to_tell": 8}, "mean_difference": -0.0383, "mean_absolute_difference_as_percent_of_the_mean_size": 0.0, "mean_absolute_difference_in_changes_between_members_as_percent_of_their_mean_size": 11.7}, "PBEsol against r²SCAN": {"on_each_member's_sign": {"agree": 6, "disagree": 0}, "on_each_pair's_order": {"agree": 9, "disagree": 0, "too_close_to_tell": 6}, "mean_difference": -0.0983, "mean_absolute_difference_as_percent_of_the_mean_size": 0.1, "mean_absolute_difference_in_changes_between_members_as_percent_of_their_mean_size": 8.2}}}, {"quantity": "shift of the named atom's line from the free molecule's, in eV", "methods_and_checks": ["Plane-wave PAW DFT in VASP 6.6.1, as the difference of total energies with and without a core hole, corrected on a surface for the hole's periodic images. Each functional takes the same structure, which r²SCAN+rVV10 in our DFT code relaxed, mostly from a learned potential's proposal. Each element's binding energies are tied to one measured line, so the functionals' agreement on their size shows little, and it's their changes between members that test them. The runs have a frozen core, and on our test molecules r²SCAN's 2p shifts of Al, Si, P and S were on average 6 to 7% larger than all-electron PySCF's, by up to 0.6 eV, and some metals' were off by as large a share or more. A small shift whose initial- and final-state parts nearly cancel can be off by a larger one. A member with unlike atoms of an element gives the sort that its note names. Unless the quantity names an element, that atom can be of another element from one member to the next, as the one that binds comes first. Outside metals each face has its own zero, its vacuum level, so a change of binding energy between faces includes that of their potentials, and spectra wouldn't show it as it stands. Members can differ in their site and coverage, and their own records have the known errors."], "members": [{"member": "SiMe3Cl", "note": "2p3/2 of Si in SiMe3Cl, bonded to 3 C and Cl; counted from free SiMe3Cl's Si bonded to 3 C and Cl; its own record has a doubt; its sort is unchecked against measurements", "r²SCAN": -0.58, "RPBE": -0.79, "PBEsol": -0.69}, {"member": "SiMe3(OMe)", "note": "2p3/2 of Si in SiMe3(OMe), bonded to O and 3 C; counted from free SiMe3(OMe)'s Si bonded to O and 3 C; its own record has a doubt; its sort is unchecked against measurements. With a hole in every cell the work function is under 2 eV, so the species probably draws too many electrons.", "r²SCAN": 0.24, "RPBE": 0.06, "PBEsol": 0.15}, {"member": "SiMe3(NMe2)", "note": "2p3/2 of Si in SiMe3(NMe2), bonded to N and 3 C; counted from free SiMe3(NMe2)'s Si bonded to N and 3 C; its sort is unchecked against measurements", "r²SCAN": 0.37, "RPBE": 0.17, "PBEsol": 0.28}, {"member": "SiMe3(NEt2)", "note": "2p3/2 of Si in SiMe3(NEt2), bonded to N and 3 C; counted from free SiMe3(NEt2)'s Si bonded to N and 3 C; its own record has a doubt; its sort is unchecked against measurements. With a hole in every cell the work function is under 2 eV, so the species probably draws too many electrons.", "r²SCAN": 0.43, "RPBE": 0.24, "PBEsol": 0.33}, {"member": "SiMe3(NC4H8)", "note": "2p3/2 of Si in SiMe3(NC4H8), bonded to N and 3 C; counted from free SiMe3(NC4H8)'s Si bonded to N and 3 C; its own record has a doubt; its sort is unchecked against measurements. With a hole in every cell the work function is under 2 eV, so the species probably draws too many electrons.", "r²SCAN": 0.48, "RPBE": 0.29, "PBEsol": 0.39}, {"member": "SiMe3(NHSiMe3)", "note": "2p3/2 of Si in SiMe3(NHSiMe3), bonded to N and 3 C; counted from free SiMe3(NHSiMe3)'s Si bonded to N and 3 C; its sort is unchecked against measurements", "r²SCAN": 0.2, "RPBE": 0.02, "PBEsol": 0.13}], "agreement": {"margin": 0.1, "all methods": {"on_each_member's_sign": {"agree": 4, "disagree": 0, "too_close_to_tell": 2}, "on_each_pair's_order": {"agree": 12, "disagree": 0, "too_close_to_tell": 3}}, "RPBE against r²SCAN": {"on_each_member's_sign": {"agree": 4, "disagree": 0, "too_close_to_tell": 2}, "on_each_pair's_order": {"agree": 12, "disagree": 0, "too_close_to_tell": 3}, "mean_difference": -0.192, "mean_absolute_difference_as_percent_of_the_mean_size": 50.0, "mean_absolute_difference_in_changes_between_members_as_percent_of_their_mean_size": 3.4}, "PBEsol against r²SCAN": {"on_each_member's_sign": {"agree": 6, "disagree": 0}, "on_each_pair's_order": {"agree": 12, "disagree": 0, "too_close_to_tell": 3}, "mean_difference": -0.0917, "mean_absolute_difference_as_percent_of_the_mean_size": 23.9, "mean_absolute_difference_in_changes_between_members_as_percent_of_their_mean_size": 3.8}}}, {"quantity": "C 1s binding energy from the Fermi level, in eV", "methods_and_checks": ["Plane-wave PAW DFT in VASP 6.6.1, as the difference of total energies with and without a core hole, corrected on a surface for the hole's periodic images. Each functional takes the same structure, which r²SCAN+rVV10 in our DFT code relaxed, mostly from a learned potential's proposal. Each element's binding energies are tied to one measured line, so the functionals' agreement on their size shows little, and it's their changes between members that test them. The runs have a frozen core, and on our test molecules r²SCAN's 2p shifts of Al, Si, P and S were on average 6 to 7% larger than all-electron PySCF's, by up to 0.6 eV, and some metals' were off by as large a share or more. A small shift whose initial- and final-state parts nearly cancel can be off by a larger one. A member with unlike atoms of an element gives the sort that its note names. Unless the quantity names an element, that atom can be of another element from one member to the next, as the one that binds comes first. Outside metals each face has its own zero, its vacuum level, so a change of binding energy between faces includes that of their potentials, and spectra wouldn't show it as it stands. Members can differ in their site and coverage, and their own records have the known errors."], "members": [{"member": "SiMe3Cl", "note": "1s of C in SiMe3Cl, bonded to 3 H and Si; its sort is unchecked against measurements", "r²SCAN": 284.38, "RPBE": 284.42, "PBEsol": 284.35}, {"member": "SiMe3(OMe)", "note": "1s of C in SiMe3(OMe), bonded to 3 H and O; its sort is unchecked against measurements", "r²SCAN": 286.42, "RPBE": 286.34, "PBEsol": 286.28}, {"member": "SiMe3(NMe2)", "note": "1s of C in SiMe3(NMe2), bonded to 3 H and N; its sort is unchecked against measurements", "r²SCAN": 285.74, "RPBE": 285.69, "PBEsol": 285.64}, {"member": "SiMe3(NEt2)", "note": "1s of C in SiMe3(NEt2), bonded to 2 H, N and C; its sort is unchecked against measurements", "r²SCAN": 285.92, "RPBE": 285.85, "PBEsol": 285.84}, {"member": "SiMe3(NC4H8)", "note": "1s of C in SiMe3(NC4H8), bonded to 2 H, N and C; its sort is unchecked against measurements", "r²SCAN": 285.72, "RPBE": 285.68, "PBEsol": 285.67}, {"member": "SiMe3(NHSiMe3)", "note": "1s of C in SiMe3(NHSiMe3), bonded to 3 H and Si, and to W of the surface; its sort is unchecked against measurements", "r²SCAN": 283.92, "RPBE": 283.98, "PBEsol": 283.98}], "agreement": {"margin": 0.1, "all methods": {"on_each_member's_sign": {"agree": 6, "disagree": 0}, "on_each_pair's_order": {"agree": 14, "disagree": 0, "too_close_to_tell": 1}}, "RPBE against r²SCAN": {"on_each_member's_sign": {"agree": 6, "disagree": 0}, "on_each_pair's_order": {"agree": 14, "disagree": 0, "too_close_to_tell": 1}, "mean_difference": -0.0233, "mean_absolute_difference_as_percent_of_the_mean_size": 0.0, "mean_absolute_difference_in_changes_between_members_as_percent_of_their_mean_size": 6.1}, "PBEsol against r²SCAN": {"on_each_member's_sign": {"agree": 6, "disagree": 0}, "on_each_pair's_order": {"agree": 14, "disagree": 0, "too_close_to_tell": 1}, "mean_difference": -0.0567, "mean_absolute_difference_as_percent_of_the_mean_size": 0.0, "mean_absolute_difference_in_changes_between_members_as_percent_of_their_mean_size": 7.2}}}, {"quantity": "shift from the substrate's own line, of a surface atom that the species has changed, in eV", "methods_and_checks": ["Plane-wave PAW DFT in VASP 6.6.1, as the difference of total energies with and without a core hole, corrected on a surface for the hole's periodic images. Each functional takes the same structure, which r²SCAN+rVV10 in our DFT code relaxed, mostly from a learned potential's proposal. Each element's binding energies are tied to one measured line, so the functionals' agreement on their size shows little, and it's their changes between members that test them. The runs have a frozen core, and on our test molecules r²SCAN's 2p shifts of Al, Si, P and S were on average 6 to 7% larger than all-electron PySCF's, by up to 0.6 eV, and some metals' were off by as large a share or more. A small shift whose initial- and final-state parts nearly cancel can be off by a larger one. A member with unlike atoms of an element gives the sort that its note names. Unless the quantity names an element, that atom can be of another element from one member to the next, as the one that binds comes first. Outside metals each face has its own zero, its vacuum level, so a change of binding energy between faces includes that of their potentials, and spectra wouldn't show it as it stands. Members can differ in their site and coverage, and their own records have the known errors."], "members": [{"member": "SiMe3Cl", "note": "4f7/2 of surface W bonded to 10 W, and to Cl of the species; its sort is unchecked against measurements", "r²SCAN": -0.11, "RPBE": -0.11, "PBEsol": -0.09}, {"member": "SiMe3(OMe)", "note": "4f7/2 of surface W bonded to 10 W, and to O of the species; its sort is unchecked against measurements", "r²SCAN": 0.0, "RPBE": 0.0, "PBEsol": 0.01}, {"member": "SiMe3(NMe2)", "note": "4f7/2 of surface W bonded to 10 W, and to N of the species; its sort is unchecked against measurements", "r²SCAN": -0.1, "RPBE": -0.1, "PBEsol": -0.09}, {"member": "SiMe3(NEt2)", "note": "4f7/2 of surface W bonded to 10 W, and to N of the species; its sort is unchecked against measurements", "r²SCAN": -0.12, "RPBE": -0.11, "PBEsol": -0.1}, {"member": "SiMe3(NC4H8)", "note": "4f7/2 of surface W bonded to 10 W, and to N of the species; its sort is unchecked against measurements", "r²SCAN": -0.05, "RPBE": -0.05, "PBEsol": -0.03}, {"member": "SiMe3(NHSiMe3)", "note": "4f7/2 of surface W bonded to 10 W, and to N of the species; its sort is unchecked against measurements", "r²SCAN": -0.07, "RPBE": -0.06, "PBEsol": -0.05}], "agreement": {"margin": 0.1, "all methods": {"on_each_member's_sign": {"agree": 0, "disagree": 0, "too_close_to_tell": 6}, "on_each_pair's_order": {"agree": 1, "disagree": 0, "too_close_to_tell": 14}}, "RPBE against r²SCAN": {"on_each_member's_sign": {"agree": 2, "disagree": 0, "too_close_to_tell": 4}, "on_each_pair's_order": {"agree": 2, "disagree": 0, "too_close_to_tell": 13}, "mean_difference": 0.00333, "mean_absolute_difference_as_percent_of_the_mean_size": null, "mean_absolute_difference_in_changes_between_members_as_percent_of_their_mean_size": null}, "PBEsol against r²SCAN": {"on_each_member's_sign": {"agree": 0, "disagree": 0, "too_close_to_tell": 6}, "on_each_pair's_order": {"agree": 1, "disagree": 0, "too_close_to_tell": 14}, "mean_difference": 0.0167, "mean_absolute_difference_as_percent_of_the_mean_size": null, "mean_absolute_difference_in_changes_between_members_as_percent_of_their_mean_size": null}}}, {"quantity": "N 1s binding energy from the Fermi level, in eV", "methods_and_checks": ["Plane-wave PAW DFT in VASP 6.6.1, as the difference of total energies with and without a core hole, corrected on a surface for the hole's periodic images. Each functional takes the same structure, which r²SCAN+rVV10 in our DFT code relaxed, mostly from a learned potential's proposal. Each element's binding energies are tied to one measured line, so the functionals' agreement on their size shows little, and it's their changes between members that test them. The runs have a frozen core, and on our test molecules r²SCAN's 2p shifts of Al, Si, P and S were on average 6 to 7% larger than all-electron PySCF's, by up to 0.6 eV, and some metals' were off by as large a share or more. A small shift whose initial- and final-state parts nearly cancel can be off by a larger one. A member with unlike atoms of an element gives the sort that its note names. Unless the quantity names an element, that atom can be of another element from one member to the next, as the one that binds comes first. Outside metals each face has its own zero, its vacuum level, so a change of binding energy between faces includes that of their potentials, and spectra wouldn't show it as it stands. Members can differ in their site and coverage, and their own records have the known errors."], "members": [{"member": "SiMe3(NMe2)", "note": "1s of N in SiMe3(NMe2), bonded to 2 C and Si, and to W of the surface; its sort is unchecked against measurements", "r²SCAN": 399.62, "RPBE": 399.62, "PBEsol": 399.72}, {"member": "SiMe3(NEt2)", "note": "1s of N in SiMe3(NEt2), bonded to 2 C and Si, and to W of the surface; its sort is unchecked against measurements", "r²SCAN": 399.31, "RPBE": 399.32, "PBEsol": 399.42}, {"member": "SiMe3(NC4H8)", "note": "1s of N in SiMe3(NC4H8), bonded to 2 C and Si, and to W of the surface; its sort is unchecked against measurements", "r²SCAN": 399.33, "RPBE": 399.34, "PBEsol": 399.45}, {"member": "SiMe3(NHSiMe3)", "note": "1s of N in SiMe3(NHSiMe3), bonded to H and 2 Si, and to W of the surface; its sort is unchecked against measurements", "r²SCAN": 398.49, "RPBE": 398.49, "PBEsol": 398.55}], "agreement": {"margin": 0.1, "all methods": {"on_each_member's_sign": {"agree": 4, "disagree": 0}, "on_each_pair's_order": {"agree": 5, "disagree": 0, "too_close_to_tell": 1}}, "RPBE against r²SCAN": {"on_each_member's_sign": {"agree": 4, "disagree": 0}, "on_each_pair's_order": {"agree": 5, "disagree": 0, "too_close_to_tell": 1}, "mean_difference": 0.005, "mean_absolute_difference_as_percent_of_the_mean_size": 0.0, "mean_absolute_difference_in_changes_between_members_as_percent_of_their_mean_size": 1.2}, "PBEsol against r²SCAN": {"on_each_member's_sign": {"agree": 4, "disagree": 0}, "on_each_pair's_order": {"agree": 5, "disagree": 0, "too_close_to_tell": 1}, "mean_difference": 0.0975, "mean_absolute_difference_as_percent_of_the_mean_size": 0.0, "mean_absolute_difference_in_changes_between_members_as_percent_of_their_mean_size": 5.6}}}]}